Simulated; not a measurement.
{"formula": "EuRu4Sb12", "space_group": "Im-3", "property": "the elastic constants, and the bulk, shear and Young's moduli, in a hybrid", "method": {"name": "small strains in a hybrid, starting from the crystal as relaxed in r²SCANh", "program": "dft", "run_in": "r²SCANh", "in_general": "The crystal is strained slightly along each independent direction, in the hybrid that relaxed it and its own magnetic order. Each cell's atoms are relaxed on a coarse k-mesh, and r²SCAN's change of stress on a fine one corrects for that, except in a magnetic or correlated insulator, or where a strain nearly closes r²SCAN's gap. The moduli are Hill's means at 0 K. The DFT code relaxes the crystal and each strained cell's atoms, and gives the stresses. Our own scripts combine them and fit the constants.", "caveats": ["Those differ slightly, which adds to the error of any difference between the runs, and can by itself fail a check."]}, "caution": "Some of these results are doubtful; see the notes after them.", "values": {"bulk_modulus_in_GPa": 106, "shear_modulus_in_GPa": 53, "Young's_modulus_in_GPa": 137}, "structure": {"cell": {"a": 9.307}, "sites": [["Eu", "2a", 0, 0, 0], ["Ru", "8c", 0.25, 0.25, 0.25], ["Sb", "24g", 0, 0.1584, 0.3432]], "relaxed_in": "r²SCANh", "starting_structure": "a calculated one from the Materials Project"}, "notes_on_the_results": {"notes": ["The DFT code strained the relaxed crystal in r²SCANh. Its largest moment is 6.94 μB. Its stresses are corrected for a coarse k-mesh by runs of r²SCAN. r²SCAN has next to no gap there, so a second coarse mesh checks that correction. With unscreened exchange a metal's shear constants may be further off.", "Elastic constants in GPa (atoms relaxed under strains of about 2%): C₁₁ = 204, C₁₂ = 56.5, C₄₄ = 42.8.", "A polycrystal, by Hill's mean: bulk modulus 106 GPa, shear modulus 53.3 GPa, Young's modulus 137 GPa, Poisson's ratio 0.28.", "With 27 k-points on the coarse mesh in place of 8, the bulk and shear moduli are 105 and 51.8 GPa, and single strains' stiffnesses move by up to 4%.", "Held at r²SCANh's lattice and not its own, and with its atoms relaxed, r²SCAN gives a bulk modulus of 107 GPa and a shear modulus of 52.9 GPa."], "on_the_method": {"caveats": ["The DFT code strained the relaxed crystal in r²SCANh. Its largest moment is 6.94 μB. Its stresses are corrected for a coarse k-mesh by runs of r²SCAN.", "r²SCAN has next to no gap there, so a second coarse mesh checks that correction. With unscreened exchange a metal's shear constants may be further off.", "With 27 k-points on the coarse mesh in place of 8, the bulk and shear moduli are 105 and 51.8 GPa, and single strains' stiffnesses move by up to 4%."]}}, "run_times": {"this_calculation": ["r²SCAN relaxation in a fixed cell for the elastic constants, 3 runs (17 atoms, 7×7×7 k-mesh, spin-polarised): from 71 s (4 steps) to 6.8 min (5 steps) on 16 vCPUs (AMD EPYC), summing to 14 min.", "r²SCANh relaxation in a fixed cell for the elastic constants, 3 runs (17 atoms, 2×2×2 k-mesh, spin-polarised): from 3.0 min (3 steps) to 9.6 min (4 steps) on 16 vCPUs, summing to 19 min.", "r²SCAN single point for the elastic constants, 5 runs (17 atoms, spin-polarised): from 14 s (2×2×2 k-mesh) to 30 s (3×3×3 k-mesh) on 4 vCPUs (Intel Xeon), summing to 1.9 min.", "r²SCAN single point for the elastic constants, 3 runs (17 atoms, 7×7×7 k-mesh, spin-polarised): 24 s to 2.5 min each on 16 vCPUs (AMD EPYC), summing to 4.7 min.", "r²SCANh single point for the elastic constants, 2 runs (17 atoms, 3×3×3 k-mesh, spin-polarised): 3.1 to 4.3 min each on 32 vCPUs (Intel Xeon).", "Together these used 14 vCPU-hours."]}}